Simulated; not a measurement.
{"step": "Ru(CO)4* → Ru(CO)3* + CO*", "covered_by": "CH3*, 6 in the cell, or 6.2 a nm²", "face": "CsCl-type RuSi(110)", "about": "Part of a network of reactions for the thermal atomic layer deposition of RuSi on itself. The slab was cut from the crystal at rev-vdW-DF2's lattice (a = 2.931 Å), and is 6.3 Å thick, with its lowest 50% of atoms held and Ru and Si outermost. In rev-vdW-DF2 it had the lowest surface energy of 8 endings of 5 low-index faces that aren't polar, each in its smallest cell, at chemical potentials midway between those of the film's equilibria with its two neighbouring solids. In rev-vdW-DF2's tests of this slab with Cl, CO and an adatom, a finer k-mesh than the energies' moved an energy of adsorption by up to 0.03 eV (1.5%), a wider cell (where the site was the same) by 0.02 eV (1.1%), and more held layers by 0.04 eV (2.2%), where the percentages are of those energies' mean size. The film is taken to be this form of the crystal, though it may grow in another, or be amorphous.", "method": "Plane-wave PAW DFT in our DFT code. rev-vdW-DF2 made the structures and vibrations, from starts that learned potentials proposed, and r²SCAN+rVV10, optB88-vdW and RPBE are single points on those structures. optB88-vdW is close kin to rev-vdW-DF2, so their agreement shows little. RPBE has no dispersion, so it binds large fragments too weakly, to the slab and to each other. A star marks what is adsorbed. Energies are electronic, with no zero-point energy unless they say so. PET-MAD ran with D3 dispersion. The slab is Ru32Si32, with its lowest 32 atoms held, in a cell of 0.97 nm² by 25 Å, with a dipole correction. Its k-mesh is 2×2 shifted for structures and 3×3 for energies, which are extrapolated from a Gaussian smearing of 0.2 eV. Each energy had a search for lower electronic states. rev-vdW-DF2's also tested for a magnet, and the other methods have spin only where it found one. In a bond or a structure the slab's atoms are marked (s) and the layer's (l), and z is from the slab's highest atom under the layer alone. Atoms count as bonded within 1.22 times the sum of their covalent radii plus 0.1 Å, and hollows of different stacking aren't told apart. Wavenumbers are with the slab held still, so by the reduced mass the stretch of a bond to one of its atoms is too low, by up to about half where that atom is much the lighter. The layer is held still too, so the stretch of a heavy atom's bond to one of its light atoms can be several times too low. The layer's copies are spectators, and whatever the equation names is added to them. Every structure has that same count, which stay whole on the slab but are arranged anew, and its energy is taken against the layer alone, as its own search arranged it, which needn't be the lowest way. What is added can squeeze the spectators into the rest of a small cell, which can cost more than on a wide face at this coverage. Only a metal atom that is added, bare or in a complex, may bond to spectators, and not if one of its ligands is their like. Any other bond to one counts as another species, and so as another step. Whether such a layer would form, or last at a process's temperature, isn't tested here. Each reactant and product is at its lowest found, in a cell of its own with the whole layer. But Ru(CO)4* was sought by landing the free molecule, so a lower form may lie behind a barrier. A path may pass through such a form, and the values still count from the given one.", "the_layer_alone_in_rev-vdW-DF2": {"copies_by_their_bonds": {"C to 1 Ru": 6}}, "search": "The learned potential PET-MAD began 18 scans and 40 guesses with the bonds half made, tried tops in 80 further arrangements of the spectators, and refined the lowest. DFT tried 3 of its lowest paths, and a lower one may exist. Moves between sites, of the spectators too, are taken to be faster than the step.", "known_errors": ["Against 15 barriers of small molecules on Ru, Rh, Ir and NiAl, derived from measurements (three are those of functionals that match molecular beams, one of them RPBE), the mean absolute error was 0.41 eV (46% of the mean size) in rev-vdW-DF2, 0.50 (55%) in r²SCAN+rVV10, 0.35 (39%) in optB88-vdW and 0.16 (18%) in RPBE. On average rev-vdW-DF2 put the 7 from the gas 0.56 eV (77%) too low, the 5 splittings on the surface 0.29 eV (31%) too low and the 3 recombinations 0.28 eV (22%) too high. In rev-vdW-DF2, 29 differences between them of over 0.2 eV (0.87 on average) were 58% off, and 86% had the right sign. So rev-vdW-DF2 missed our pass mark (0.2 eV and 25%, with differences under 50% off and 85% right in sign). RPBE met it. Trends between faces are barely tested. No measured case had a halogen, a precursor or a large ligand, or was on Mo or a silicide.", "In all 26 whole reactions that were checked against tabulated enthalpies (of metal halides, carbonyls and RuO₄), all four methods put the way from the gaseous precursor to the film too far uphill, by a mean 1.6 to 1.9 eV a molecule (47% to 57% of the mean size). Their spread doesn't show this error, and how it's shared among the steps is unknown.", "That check is of clean faces. Among spectators only two values were checked, water's binding among O on Ru and CO's barrier to burning among O on Rh (with 0.44 of a layer, against the measured 0.5), and the mean absolute error was 0.18 eV (20% of the mean size) in rev-vdW-DF2, 0.33 (37%) in r²SCAN+rVV10, 0.18 (21%) in optB88-vdW and 0.27 (30%) in RPBE. These are too few for a pass.", "A lower arrangement may exist. A fragment that is no step's reactant has seldom had such a start.", "Of 161 random states and tops on covered faces, a search twice as long from another seed found one lower by over 0.1 eV for 29 (18%), by 1.12 eV at most, and only a higher one for 25. It found one for 1 of the 2 that had none.", "In 14 random cases with no spin in the narrower cells, VASP's r²SCAN+rVV10 gave the saddles' heights over their two ends within 0.008 eV of this program's on average (1.0% of their mean size), and 0.04 eV at worst."], "outcome": "On the lowest proposed path DFT found no saddle, and its start relaxed straight to the products. The top is no stationary point: DFT relaxed it with its reacting coordinates held where PET-MAD's path was highest, and with springs on any other bond within the adsorbate that was about to part.", "top_above_the_reactants_eV": {"covered": {"rev-vdW-DF2": -0.05, "optB88-vdW": -0.1}, "clean": {"rev-vdW-DF2": 0.32, "r²SCAN+rVV10": 0.38, "optB88-vdW": 0.3, "RPBE": 0.29}}, "top_above_the_free_molecule_eV": {"covered": {"rev-vdW-DF2": -2.58, "r²SCAN+rVV10": -3.36, "optB88-vdW": -2.67, "signs": "agree"}, "clean": {"rev-vdW-DF2": -3.02, "r²SCAN+rVV10": -3.31, "optB88-vdW": -2.94, "RPBE": -1.55}}, "entrance": "PET-MAD pressed the molecule through the layer onto the slab and lifted it off in several ways, and DFT relaxed only the highest point of the lowest one or two, with the height of its centre held and springs that keep its bonds from stretching far, which can raise it. A point whose layer then moved by over 0.8 Å is passed over, so the easiest way in may be lower. It lay 5.0 Å from the slab, and at -0.20 eV against the free molecule in rev-vdW-DF2. So no clear barrier over the gas was seen, but the potential may hide one further in.", "rates": {"about": "By transition-state theory, at kT/h over the highest in free energy of the top and the two sides, with no tunnelling, diffusion or count of equivalent paths. Where two fragments meet, a constant is per site, and is to be multiplied by both coverages. The adsorbate's atoms vibrate harmonically on a rigid slab, with imaginary modes and those under 50 cm⁻¹ raised to that, which understates the entropy of what is loosely bound. They leave out the layer's own vibrations and the entropy of its arrangements. The products apart have no energy here, so no rise to them is counted.", "°C": [200, 300, 400], "forward": {"rev-vdW-DF2_zero_point_change_to_the_top_eV": 0.01, "rev-vdW-DF2_prefactor_over_the_top_at_300_°C_per_s": "4.1e+12", "log10_rate_constant_per_s": {"rev-vdW-DF2": [13.0, 13.0, 12.9], "r²SCAN+rVV10": [13.0, 13.1, 13.1], "optB88-vdW": [13.0, 13.1, 13.1], "RPBE": [13.0, 13.1, 13.1], "range": [0.0, 0.1, 0.2], "range_without_RPBE": [0.0, 0.1, 0.2]}}, "from_the_gas": {"about": "Of an ideal gas that is trapped at every collision, and then either leaves or takes this step, on 15 sites a nm². It assumes a free way to where the path begins, which may be a ready hole in the layer, so the real chance may be orders of magnitude lower.", "collisions_per_site_and_s_at_10_Pa": [5500.0, 5000.0, 4600.0], "log10_chance_per_collision_if_the_way_in_is_free": {"rev-vdW-DF2": [0.0, 0.0, 0.0], "r²SCAN+rVV10": [0.0, 0.0, 0.0], "optB88-vdW": [0.0, 0.0, 0.0], "RPBE": [-7.2, -7.0, -6.8], "range": [7.2, 7.0, 6.8], "range_without_RPBE": [0.0, 0.0, 0.0]}}}, "in_rev-vdW-DF2": {"apart": {"Ru(CO)4*": "Ru to 2 Ru and 2 Si; C to 1 Ru (×2)"}, "along_the_path": {"top": {"eV_against_the_top_on_the_structures_mesh": 0.0, "parting_Ru1–C4_Å": 2.98, "bonded": "Ru to 1 Ru and 1 Si; C to 1 Ru (×2)"}, "after": {"eV_against_the_top_on_the_structures_mesh": -0.04, "parting_Ru1–C4_Å": 2.93, "bonded": "Ru to 2 Ru and 2 Si; C to 1 Ru (×2)"}}, "at_the_top": {"bonds_to_the_slab_Å": {"Ru1–Si(s)": [2.56], "Ru1–Ru(s)": [2.8], "C4–Ru(s)": [1.88], "C6–Ru(s)": [2.05]}, "own_bonds_Å": {"Ru1–C2": 1.85, "C2–O3": 1.16, "C4–O5": 1.17, "Ru1–C6": 2.01, "C6–O7": 1.19, "Ru1–C8": 1.89, "C8–O9": 1.16}, "bader_charge_e": -0.61, "bader_charges_e": {"Ru1": 0.48, "C2": 0.9, "O3": -1.11, "C4": 0.83, "O5": -1.13, "C6": 0.73, "O7": -1.13, "C8": 0.93, "O9": -1.09}, "work_function_eV": {"the_layer_alone": 4.92, "with_it": 5.14}, "wavenumbers_cm-1": "35 64 74 86 97 101 107 119 138 186 243 379 402 406 428 445 468 476 486 490 511 568 591 1725 1894 1932 2000", "to_the_nearest_spectators_Å": ["O5–H(l) 2.36", "C2–H(l) 2.44", "C8–H(l) 2.63"], "structure_Å": "Ru1 0.00 0.00 2.16; C2 0.03 1.38 3.40; O3 -0.09 2.22 4.19; C4 2.04 -2.16 2.01; O5 2.36 -2.47 3.09; C6 -1.97 0.31 1.98; O7 -2.86 0.31 2.78; C8 -0.06 -1.12 3.67; O9 -0.19 -1.77 4.62; Si(s) 1.11 0.58 -0.07; Ru(s) -1.67 0.47 -0.04; Ru(s) 1.74 -1.85 0.19; H(l) 4.61 -2.20 2.46; H(l) 2.32 2.16 3.10; H(l) -1.62 -3.00 2.67"}}, "notes": ["The clean face's top is no saddle.", "Where a top lies below the reactants or the products, the barrier is only the rise to the higher of those."], "doubts": ["Some of these results are doubtful; see the notes after them."], "notes_on_the_results": {"doubts": ["Ru(CO)4*, with the layer, moves an atom of the slab by about 0.76 Å, so it doesn't simply lie on the face as that was cut.", "In rev-vdW-DF2 1 of 4 starts of Ru(CO)4* didn't stay as they were. The lowest of those became Ru(CO)3* + CO*, 0.05 eV below the given state, which may be short-lived.", "On PET-MAD 27 of 112 starts of Ru(CO)4* on the clean face broke up, so it may split as it lands. Its state is only the lowest that stayed whole.", "The top, with the layer, moves an atom of the slab by about 0.87 Å, so it doesn't simply lie on the face as that was cut.", "Another path has a saddle in rev-vdW-DF2, at +0.95 eV from this top."]}, "run_times": ["a search for a fragment's layers with the learned potential PET-MAD (120 atoms): 3,605 s on 16 vCPUs (AMD EPYC).", "anneals by molecular dynamics, and relaxations with a learned potential, and not DFT (88 atoms): 97 s on one shared H100.", "relaxations with a learned potential, and not DFT (88 atoms): 2 s on one shared H100.", "rev-vdW-DF2 relaxation of a slab in our DFT code, 5 runs (88 atoms): 67 to 235 s each on 16 vCPUs (AMD EPYC, Intel Xeon).", "rev-vdW-DF2 single point on a slab in our DFT code, with a search for lower electronic states, 4 runs (88 to 97 atoms): 20 to 690 s each on 16 vCPUs (AMD EPYC, Intel Xeon).", "a search for a fragment's poses with the learned potential PET-MAD (73 atoms): 1,102 s on 16 vCPUs (AMD EPYC).", "a search for a step's saddles with the learned potential PET-MAD, 2 runs (73 to 97 atoms): 1,013 to 1,777 s each on 16 vCPUs (AMD EPYC, Intel Xeon).", "a search for a fragment's poses among spectators with the learned potential PET-MAD (97 atoms): 947 s on 16 vCPUs (Intel Xeon).", "rev-vdW-DF2 search for a saddle and its ends in our DFT code, with the learned potential PET-MAD choosing the steps (97 atoms): 1,467 s on 16 vCPUs (Intel Xeon).", "r²SCAN+rVV10 single point on a slab in our DFT code, with a search for lower electronic states, 2 runs (88 to 97 atoms): 162 to 213 s each on 16 vCPUs (Intel Xeon).", "optB88-vdW single point on a slab in our DFT code, with a search for lower electronic states, 2 runs (88 to 97 atoms): 72 to 93 s each on 16 vCPUs (Intel Xeon).", "RPBE single point on a slab in our DFT code, with a search for lower electronic states, 2 runs (88 to 97 atoms): 60 to 65 s each on 16 vCPUs (Intel Xeon).", "rev-vdW-DF2 force constants of an adsorbate by finite differences in our DFT code, 2 runs (97 atoms): 330 to 582 s each on 16 vCPUs (AMD EPYC, Intel Xeon)."]}